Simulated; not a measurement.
{"formula": "Ba6ZnRu2O12", "space_group": "C2/m", "property": "band gap", "method": {"name": "HSE06, without phonons or spin–orbit coupling", "program": "dft", "known_error": "In our one test on a magnet of a 4d or 5d metal HSE06's gap was about 2 eV wider than the measured one, and in 44 magnetic insulators of 3d metals it missed by 0.7 eV on average."}, "notes": ["Whether the gap is direct is left open, since the calculated cell is nearly 3 copies of a smaller one, whose bands it folds together.", "Excitations within a partly filled d shell can absorb light far below this gap.", "The remaining notes are on the crystal's structure and ground state.", "r²SCAN can choose the wrong magnetic order, or give one to a crystal that really has none."], "caution": "The crystal's structure or ground state is in some doubt; see the notes after the results.", "values": {"band_gap_eV": 2.75, "gap_type": null, "least_direct_gap_eV": null}, "structure": {"cell": {"a": 17.32, "b": 5.772, "c": 7.17, "beta": 113.69}, "sites": [["Ba", "4i", 0.1146, 0, 0.7084], ["Ba", "4i", 0.2102, 0, 0.2874], ["Ba", "4i", 0.4523, 0, 0.7168], ["Zn", "2a", 0, 0, 0], ["Ru", "4i", 0.3319, 0, 0.0011], ["O", "4e", 0.25, 0.25, 0], ["O", "4i", 0.0513, 0, 0.3056], ["O", "4i", 0.2804, 0, 0.6978], ["O", "4i", 0.3807, 0, 0.304], ["O", "8j", 0.0904, 0.2678, 0.9992]], "relaxed_in": "r²SCAN", "starting_structure": "a guess, made by putting other elements into another crystal's structure, and relaxing or resizing it with learned potentials"}, "ground_state": {"method": "r²SCAN", "program": "dft", "energy_above_hull_meV_per_atom": 0, "band_gap_eV": 1.49, "magnetic_order": "antiferromagnetic"}, "notes_on_the_results": {"notes": ["The remaining notes are on the crystal's structure and ground state.", "The ground state leaves out spin–orbit coupling, which is strong on Ru, and can change or remove the moments, and with them the order and any gap."]}, "run_times": {"this_property": ["HSE06 single point with band energies (21 atoms, 36 k-points, bands at 4 k-points, spin-polarised): 2.0 min on 16 vCPUs (AMD EPYC)."]}}